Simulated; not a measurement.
{"property": "hyperfine couplings of a paramagnetic defect, as ESR and ENDOR would see them", "host": "wurtzite GaN", "formula": "GaN", "defect": "Mn on a site of Ga", "symbol": "Mn_Ga", "charge": -1, "spin_S": "5/2", "method": "Every coupling is calculated by DFT, and not measured, in the plane-wave PAW program VASP 6.6.1 (a patched build), with the tensors as in Szász, Hornos, Marsman and Gali (Phys. Rev. B 88, 075202). Each is under its method's name: the screened hybrid HSE06; DD-PBE0, an unscreened hybrid with a share of 1/ε∞ = 0.184 of exact exchange (with ε∞ from r²SCAN in our DFT code); the meta-GGA r²SCAN; or the GGA PBEsol. With less exact exchange a trapped carrier tends to spread further. The cell has 156 sites, on r²SCAN's lattice from our DFT code, with the Γ point alone, a cutoff of 405 eV and the PAW files Ga_d_GW, Mn_pv and N. The starting structure and the spin came from an earlier search over sites, shapes and spins, in r²SCAN and HSE06 in our DFT code. HSE06 relaxed it at that spin, aiming at forces under 0.05 eV/Å. Each method was then made self-consistent at that one structure and spin, from HSE06's orbitals. To show the one k-point's error, which is probably smaller in the hybrids, PBEsol was also run on a 2×2×2 Monkhorst–Pack mesh. The contact term includes VASP's perturbative term for the core's polarisation at Mn and N, which VASP finds with a GGA's potential in every method. It leaves out the frozen core's polarisation at Ga. No zero-field splitting is given, since this method can't give one for spins on heavier atoms or on separate anions. The calculation is scalar-relativistic, with no spin–orbit coupling, and so has no g shift and no orbital term. It has no vibrations either. Nuclear spins, moments and abundances are from EasySpin's table, after Stone (IAEA INDC(NDS)-0658 and 0650).", "lab_check": "For transition-metal guests' own nuclei, the method missed its check against 28 measured couplings: HSE06's median error in a coupling's size was 39%, with 8 within 30%. DD-PBE0's was 39%, r²SCAN's 51% and PBEsol's 48%. Even the 16 d³ and d⁵ ions of V to Fe, which have little orbital moment, were all too small in size in HSE06, by 30 to 57%. The 5 d⁷ and d⁸ ions of Co, Ni and Cu, whose orbital term is left out, were all too large, by 15 to 216%. For nuclei other than transition-metal guests' own, the method passed its check against 73 measured couplings of 45 centres: HSE06's median error in a coupling's size was 7%, with 65 within 30%. DD-PBE0's was 7%, r²SCAN's 10% and PBEsol's 19%. HSE06's median error in 16 measured quadrupole couplings' sizes was 8%, and 58 of 71 centres had the point group of their source's model. Signs weren't checked, and many of the measured values were read from abstracts or from others' tables. Another 8 measured centres have no finished calculation. This centre was among the measured ones, and HSE06's error in size was -44% for the coupling of Mn that it puts at 108 MHz.", "known_error": "In tests in HSE06 on a few centres, the largest coupling of the atom with the most spin changed by up to 7% in a cell twice as large (5 centres, in SiC, AlN, Si₃N₄ and HfO₂), by up to 3% with a higher cutoff and finer grids (9 centres), and by under 1% when relaxed further (10). In the first two of those tests, weaker couplings changed by up to 11% and 6%. All of those were at the Γ point. For five more centres in smaller cells of InGaZnO₄, In₂O₃ and ZnO, three of them at a mean-value point, the higher cutoff and finer grids changed none by over 4%. In narrower gaps the spin reaches further, and the errors are larger: for Se⁺ in Si, in PBEsol, 512 sites on a mesh changed the nearest Si's coupling by about 20%, and a weaker one by over a factor of two. Each PAW file was tested on a few small radicals or free ions, against all-electron X2C in PySCF in the same functional, with the coupling's operator by our own code. Each isotope below has VASP's error in a for the worst test with s-like spin, and for the worst with pure p or d spin, whose a comes from polarisation alone, where there was such a test. Those errors are percentages of the all-electron HSE06 value, and a positive one lies on the side away from zero. With p or d spin, much of r²SCAN's and PBEsol's difference from HSE06 in a is this error in the core's treatment, so b and the atoms' spins compare the functionals more fairly. The field gradients weren't tested in that way. Quadrupole couplings of B, Zn, Ga, Ge and In may be somewhat off. Searching 61 defects again, with three times the random moves, found a lower state at 7 of their 183 stable charges (4%).", "definitions": "Couplings are for H = S·A·I, with the state's whole spin S, and include the sign of the isotope's magnetic moment. The isotropic part a is the contact term. The axial part b is half of the dipolar principal value of largest size, so an axial tensor has a + 2b along its axis and a − b across it. At g = 2, 28.0 MHz splits a line by 1 mT. Vzz is the electric field gradient's principal value of largest size, and η is |Vxx − Vyy|/|Vzz|. In the methods other than HSE06, b and Vzz are from the principal values whose axes lie nearest to HSE06's. An atom's spin is the net spin, in electrons, of all the space that is nearer to it than to any other atom, so a vacancy's is shared among its neighbours. The parts by angular momentum are those within its PAW sphere, which misses much of a diffuse orbital and can take in some of a neighbour's. Places are in Å from the defect's middle. They and the axes are in the Cartesian frame of the primitive cell below. A small v is a vacancy.", "notes": ["Spin lies in the d shell of Mn. Except in high-spin d⁵ and octahedral d³, the missing orbital term can change its couplings by up to a factor of three, or even their sign."], "structure_in_HSE06": {"in_words": "One Mn lies on a 4-fold site of Ga, with 4 N at 2.07 to 2.08 Å.", "atoms_as_element_x_y_z_spin": ["Mn 0.00 0.00 0.00 4.56", "N -1.70 -0.98 -0.68 0.06", "N 0.00 1.96 -0.68 0.06", "N 1.70 -0.98 -0.68 0.06", "N 0.00 0.00 2.08 0.06"]}, "spin_on_all_atoms_by_element": {"HSE06": {"Ga": 0.11, "Mn": 4.57, "N": 0.32}, "DD-PBE0": {"Ga": 0.12, "Mn": 4.52, "N": 0.35}, "r²SCAN": {"Ga": 0.13, "Mn": 4.48, "N": 0.39}, "PBEsol": {"Ga": 0.18, "Mn": 4.34, "N": 0.48}, "PBEsol on the mesh": {"Ga": 0.18, "Mn": 4.34, "N": 0.47}}, "isotopes": {"⁵⁵Mn": {"I": "5/2", "γ/2π_MHz/T": 10.529, "Q_barn": 0.33, "natural_abundance_percent": 100.0, "tests_on_radicals": {"with pure d spin": {"all_electron_a_in_HSE06_MHz": -291, "VASP's_error_percent": {"HSE06": -9, "r²SCAN": 13, "PBEsol": 0}}}}, "⁶⁹Ga": {"I": "3/2", "γ/2π_MHz/T": 10.248, "Q_barn": 0.171, "natural_abundance_percent": 60.108, "tests_on_radicals": {"with s-like spin": {"all_electron_a_in_HSE06_MHz": 1783, "VASP's_error_percent": {"HSE06": -1, "r²SCAN": -3, "PBEsol": 0}}, "with pure p spin": {"all_electron_a_in_HSE06_MHz": -310, "VASP's_error_percent": {"HSE06": 22, "r²SCAN": 31, "PBEsol": 5}}, "VASP's_error_in_b_in_HSE06_percent": -2}}, "¹⁴N": {"I": "1", "γ/2π_MHz/T": 3.078, "Q_barn": 0.02044, "natural_abundance_percent": 99.632, "tests_on_radicals": {"with s-like spin": {"all_electron_a_in_HSE06_MHz": 127, "VASP's_error_percent": {"HSE06": 2, "r²SCAN": 13, "PBEsol": 5}}, "with pure p spin": {"all_electron_a_in_HSE06_MHz": 26.2, "VASP's_error_percent": {"HSE06": 6, "r²SCAN": 67, "PBEsol": 22}}, "VASP's_error_in_b_in_HSE06_percent": 3}}}, "about_the_shells": "No symmetry was imposed on the runs. The approximate point group has those of the crystal's operations that keep the nearby atoms within 0.07 Å (0.2 Å in a flexible network, if its bonds match), and the main spins and their couplings within 15%, in HSE06 or on a mesh if one was run. Spins and tensors are averaged over it, since the supercell and its k-point often have less symmetry than the defect. Where they split like nuclei by more than that, the group found is too low. A shell is the nuclei of one element that lie about as far from the defect's middle and whose principal values match within about 5% of the largest, by symmetry or by chance. Its values are their mean, and its place, neighbours and axis are those of one of them. Only the defect's own atoms, those with the most spin and the most strongly coupled are given, and none that lies nearly as close to the defect's image in the next cell. The values are for one frozen structure, whose spin can be gathered on fewer atoms than ESR finds. A real centre that hops or tunnels between like distortions shows their average, and one on another of the host's sites may differ.", "approximate_point_group": "C3v", "shells": [{"nucleus": "⁵⁵Mn", "count": 1, "role": "the defect's own and the one with the most spin in HSE06", "place_Å": "0.00 0.00 0.00", "neighbours": "4 N at 2.07 to 2.08 Å", "spin_on_each_atom": {"HSE06": 4.565, "DD-PBE0": 4.524, "r²SCAN": 4.476, "PBEsol": 4.344, "PBEsol on the mesh": 4.341}, "spin_in_its_sphere_in_HSE06": {"s": 0.028, "p": 0.072, "d": 4.302}, "isotropic_a_MHz": {"HSE06": -108, "DD-PBE0": -104, "r²SCAN": -74.9, "PBEsol": -86.0, "PBEsol on the mesh": -85.8}, "core's_part_of_a_in_HSE06_MHz": -224, "axial_b_MHz": {"HSE06": 0.18, "DD-PBE0": 0.21, "r²SCAN": 0.23, "PBEsol": 0.33, "PBEsol on the mesh": 0.31}, "principal_values_in_HSE06_MHz": [-108, -108, -108], "quadrupole_coupling_eQVzz/h_MHz": {"HSE06": 0.95, "DD-PBE0": 0.88, "r²SCAN": 1.13, "PBEsol": 0.69, "PBEsol on the mesh": 0.95}}, {"nucleus": "⁶⁹Ga", "count": 3, "place_Å": "1.60 -0.92 -2.59", "from_the_nearest_atom_with_the_most_spin_Å": 3.18, "neighbours": "4 N at 1.91 to 1.96 Å", "spin_on_each_atom": {"HSE06": 0.007, "DD-PBE0": 0.007, "r²SCAN": 0.008, "PBEsol": 0.01, "PBEsol on the mesh": 0.01}, "spin_in_its_sphere_in_HSE06": {"s": 0.002, "p": 0.002, "d": 0.002}, "isotropic_a_MHz": {"HSE06": 8.38, "DD-PBE0": 9.0, "r²SCAN": 10.2, "PBEsol": 11.5, "PBEsol on the mesh": 11.8}, "axial_b_MHz": {"HSE06": 0.61, "DD-PBE0": 0.61, "r²SCAN": 0.59, "PBEsol": 0.63, "PBEsol on the mesh": 0.63}, "principal_values_in_HSE06_MHz": [9.6, 8.13, 7.41], "axis_of_b_in_HSE06": "-0.23 0.13 0.97", "quadrupole_coupling_eQVzz/h_MHz": {"HSE06": -10.6, "DD-PBE0": -10.5, "r²SCAN": -10.1, "PBEsol": -9.85, "PBEsol on the mesh": -9.71}, "η_in_HSE06": 0.01}, {"nucleus": "⁶⁹Ga", "count": 6, "place_Å": "3.19 -0.01 -0.01", "from_the_nearest_atom_with_the_most_spin_Å": 3.19, "neighbours": "4 N at 1.90 to 1.96 Å", "spin_on_each_atom": {"HSE06": 0.01, "DD-PBE0": 0.011, "r²SCAN": 0.011, "PBEsol": 0.015, "PBEsol on the mesh": 0.015}, "spin_in_its_sphere_in_HSE06": {"s": 0.002, "p": 0.003, "d": 0.003}, "isotropic_a_MHz": {"HSE06": 8.42, "DD-PBE0": 9.08, "r²SCAN": 10.3, "PBEsol": 11.8, "PBEsol on the mesh": 12.5}, "axial_b_MHz": {"HSE06": 0.56, "DD-PBE0": 0.56, "r²SCAN": 0.53, "PBEsol": 0.57, "PBEsol on the mesh": 0.56}, "principal_values_in_HSE06_MHz": [9.53, 8.28, 7.44], "axis_of_b_in_HSE06": "0.95 0.25 0.18", "quadrupole_coupling_eQVzz/h_MHz": {"HSE06": -13.0, "DD-PBE0": -12.8, "r²SCAN": -12.4, "PBEsol": -11.9, "PBEsol on the mesh": -11.8}, "η_in_HSE06": 0.25}, {"nucleus": "⁶⁹Ga", "count": 3, "place_Å": "1.59 -0.92 2.60", "from_the_nearest_atom_with_the_most_spin_Å": 3.18, "neighbours": "4 N at 1.91 to 1.97 Å", "spin_on_each_atom": {"HSE06": 0.008, "DD-PBE0": 0.008, "r²SCAN": 0.009, "PBEsol": 0.011, "PBEsol on the mesh": 0.011}, "spin_in_its_sphere_in_HSE06": {"s": 0.002, "p": 0.003, "d": 0.002}, "isotropic_a_MHz": {"HSE06": 7.51, "DD-PBE0": 8.09, "r²SCAN": 9.42, "PBEsol": 10.5, "PBEsol on the mesh": 11.0}, "axial_b_MHz": {"HSE06": 0.59, "DD-PBE0": 0.6, "r²SCAN": 0.59, "PBEsol": 0.64, "PBEsol on the mesh": 0.63}, "principal_values_in_HSE06_MHz": [8.7, 7.31, 6.52], "axis_of_b_in_HSE06": "0.74 -0.43 0.52", "quadrupole_coupling_eQVzz/h_MHz": {"HSE06": -12.5, "DD-PBE0": -12.2, "r²SCAN": -11.9, "PBEsol": -11.4, "PBEsol on the mesh": -11.3}, "η_in_HSE06": 0.18}, {"nucleus": "⁶⁹Ga", "count": 1, "place_Å": "0.00 0.00 -5.18", "from_the_nearest_atom_with_the_most_spin_Å": 5.18, "neighbours": "4 N at 1.95 Å", "spin_on_each_atom": {"HSE06": 0.001, "DD-PBE0": 0.002, "r²SCAN": 0.002, "PBEsol": 0.002, "PBEsol on the mesh": 0.002}, "spin_in_its_sphere_in_HSE06": {"s": 0.001, "p": 0.001}, "isotropic_a_MHz": {"HSE06": 1.83, "DD-PBE0": 2.11, "r²SCAN": 2.91, "PBEsol": 3.84, "PBEsol on the mesh": 3.1}, "axial_b_MHz": {"HSE06": 0.24, "DD-PBE0": 0.25, "r²SCAN": 0.26, "PBEsol": 0.27, "PBEsol on the mesh": 0.28}, "principal_values_in_HSE06_MHz": [2.31, 1.6, 1.6], "axis_of_b_in_HSE06": "0.00 0.00 1.00", "quadrupole_coupling_eQVzz/h_MHz": {"HSE06": -1.44, "DD-PBE0": -1.46, "r²SCAN": -1.34, "PBEsol": -1.58, "PBEsol on the mesh": -1.42}, "η_in_HSE06": 0.0}, {"nucleus": "¹⁴N", "count": 1, "place_Å": "0.00 0.00 2.08", "from_the_nearest_atom_with_the_most_spin_Å": 2.08, "neighbours": "3 Ga at 1.90 to 1.91 Å and 1 Mn at 2.08 Å", "spin_on_each_atom": {"HSE06": 0.064, "DD-PBE0": 0.069, "r²SCAN": 0.075, "PBEsol": 0.091, "PBEsol on the mesh": 0.089}, "spin_in_its_sphere_in_HSE06": {"s": 0.002, "p": 0.014}, "isotropic_a_MHz": {"HSE06": 1.19, "DD-PBE0": 1.26, "r²SCAN": 2.23, "PBEsol": 1.22, "PBEsol on the mesh": 1.31}, "core's_part_of_a_in_HSE06_MHz": -0.25, "axial_b_MHz": {"HSE06": 0.31, "DD-PBE0": 0.32, "r²SCAN": 0.35, "PBEsol": 0.37, "PBEsol on the mesh": 0.36}, "principal_values_in_HSE06_MHz": [1.81, 0.88, 0.88], "axis_of_b_in_HSE06": "0.00 0.00 1.00", "quadrupole_coupling_eQVzz/h_MHz": {"HSE06": -1.53, "DD-PBE0": -1.5, "r²SCAN": -1.48, "PBEsol": -1.35, "PBEsol on the mesh": -1.36}, "η_in_HSE06": 0.0}, {"nucleus": "¹⁴N", "count": 3, "place_Å": "1.70 -0.98 -0.68", "from_the_nearest_atom_with_the_most_spin_Å": 2.07, "neighbours": "3 Ga at 1.90 to 1.91 Å and 1 Mn at 2.07 Å", "spin_on_each_atom": {"HSE06": 0.064, "DD-PBE0": 0.069, "r²SCAN": 0.077, "PBEsol": 0.092, "PBEsol on the mesh": 0.089}, "spin_in_its_sphere_in_HSE06": {"s": 0.002, "p": 0.017}, "isotropic_a_MHz": {"HSE06": 1.07, "DD-PBE0": 1.14, "r²SCAN": 2.11, "PBEsol": 1.07, "PBEsol on the mesh": 1.14}, "core's_part_of_a_in_HSE06_MHz": -0.29, "axial_b_MHz": {"HSE06": 0.32, "DD-PBE0": 0.34, "r²SCAN": 0.36, "PBEsol": 0.39, "PBEsol on the mesh": 0.39}, "principal_values_in_HSE06_MHz": [1.71, 0.8, 0.7], "axis_of_b_in_HSE06": "0.82 -0.47 -0.32", "quadrupole_coupling_eQVzz/h_MHz": {"HSE06": -1.55, "DD-PBE0": -1.52, "r²SCAN": -1.5, "PBEsol": -1.36, "PBEsol on the mesh": -1.35}, "η_in_HSE06": 0.08}, {"nucleus": "¹⁴N", "count": 1, "place_Å": "0.00 0.00 -3.23", "from_the_nearest_atom_with_the_most_spin_Å": 3.23, "neighbours": "4 Ga at 1.95 to 1.96 Å", "spin_on_each_atom": {"HSE06": 0.008, "DD-PBE0": 0.009, "r²SCAN": 0.009, "PBEsol": 0.011, "PBEsol on the mesh": 0.011}, "spin_in_its_sphere_in_HSE06": {"s": 0.001, "p": 0.003}, "isotropic_a_MHz": {"HSE06": 0.56, "DD-PBE0": 0.61, "r²SCAN": 0.7, "PBEsol": 0.89, "PBEsol on the mesh": 0.81}, "core's_part_of_a_in_HSE06_MHz": -0.04, "axial_b_MHz": {"HSE06": 0.19, "DD-PBE0": 0.19, "r²SCAN": 0.2, "PBEsol": 0.18, "PBEsol on the mesh": 0.19}, "principal_values_in_HSE06_MHz": [0.94, 0.36, 0.36], "axis_of_b_in_HSE06": "0.00 0.00 1.00", "quadrupole_coupling_eQVzz/h_MHz": {"HSE06": 0.06, "DD-PBE0": 0.06, "r²SCAN": 0.05, "PBEsol": 0.04, "PBEsol on the mesh": 0.04}}], "agreement_between_methods": {"about": "Each is against HSE06. The overlap is 1 − Σ|s − s′|/Σ(|s| + |s′|) over all atoms, and is 1 where their spins are the same. The counts and the mean are over the shells above that have a principal value of 5 MHz or more in HSE06, and the mean is of the changes' sizes, in the principal value whose axis lies nearest to that of HSE06's largest.", "DD-PBE0": {"overlap_of_the_atoms'_spins": 0.99, "shells_with_the_same_sign_of_a": "4 of 4", "same_strongest_shell": true, "mean_change_in_the_largest_principal_value_percent": 6}, "r²SCAN": {"overlap_of_the_atoms'_spins": 0.98, "shells_with_the_same_sign_of_a": "4 of 4", "same_strongest_shell": true, "mean_change_in_the_largest_principal_value_percent": 23}, "PBEsol": {"overlap_of_the_atoms'_spins": 0.96, "shells_with_the_same_sign_of_a": "4 of 4", "same_strongest_shell": true, "mean_change_in_the_largest_principal_value_percent": 31}}, "host_crystal": {"space_group": "P6_3mc", "primitive_cell_Å": ["3.1839 0.0000 0.0000", "-1.5920 2.7574 0.0000", "0.0000 0.0000 5.1846"], "supercell_matrix": [[3, -1, 1], [-2, -3, 2], [1, -2, -2]], "nearest_image_Å": 12.6}, "run_times": ["a rough start in PBEsol or PBEsol+U, an HSE06 relaxation, and the couplings in HSE06 and then in the three other methods, and in PBEsol on a mesh, in VASP (156 atoms): 8,099 s on 32 vCPUs (AMD EPYC)."]}